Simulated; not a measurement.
{"formula": "Mn2GeSe4", "space_group": "Pnma", "property": "lattice thermal conductivity", "of": {"temperature_K": 600}, "method": {"name": "the phonons' Boltzmann equation with three-phonon, four-phonon and isotope scattering but none by spins, and wave-like tunnelling between branches, on forces from r²SCAN", "program": "The DFT code, phono3py 4.13 and FourPhonon 1.3, with our own scripts for the force constants", "known_error": "In our test of r²SCAN near 300 K on 7 crystals with such strongly damped phonons, it was typically a factor of 1.4 from the measured value, and mostly too low. None of those was a metal or a magnet, or held hydrogen."}, "notes": ["The conductivity is a mean over directions, for the perfect lattice as it is at 0 K, whether or not that survives to this temperature.", "The force constants were fitted to the forces in 50 randomly displaced supercells, with Born charges found by perturbation theory with PBEsol+U, on the crystal as relaxed in that, with a U of 3.9 eV on Mn.", "The forces are those of the antiferromagnetic state that was calculated, at 0 K. Heat that the spins carry is left out, and so is their scattering of phonons. That scattering would lower the lattice's part, above all where the spins are disordered. In our test at 300 K, MnF₂, MnO and MnTe, and NiO and Fe₂O₃ with a U, came out at 0.7 to 1.4 times their measured conductivities, but Cr₂O₃ at 3.4 times.", "The strongest bonds set the cubic forces' share, which says little of a loosely held atom.", "The carriers' medians are weighted by the heat that each mode carries, and that of the free path needn't be the product of the other two. These medians follow whichever modes still carry the heat, so more scattering can raise them.", "Branches are counted from the lowest at each wavevector.", "The phonons' mesh has 189 wavevectors, and a listed mode's share of the heat is that of all its equivalent wavevectors together. The modes nearest Γ also stand for the longer waves that the mesh misses, so their shares, and those of the lowest frequencies, depend on the mesh.", "Tunnelling between branches is in the conductivity, and is left out of the shares of the heat and of the medians.", "An element's sites are numbered in the order in which the structure lists them.", "The heat capacity and the diffusivity too are the vibrations' alone.", "Wavevectors q are in the reciprocal axes of the conventional cell.", "The remaining notes are on the crystal's structure and ground state.", "A non-collinear magnetic order, of which none was calculated, may be lower.", "r²SCAN can choose the wrong magnetic order, or give one to a crystal that really has none."], "caution": "Some of these results are doubtful; see the notes after them.", "values": {"conductivity_W_per_m_K": 0.93, "conductivity_by_axis_W_per_m_K": {"a": 0.69, "b": 0.91, "c": 1.2}, "isotopically_pure_conductivity_W_per_m_K": 0.94, "conductivity_in_100_nm_grains_W_per_m_K": 0.82, "conductivity_by_axis_within_one_100_nm_grain_W_per_m_K": {"a": 0.64, "b": 0.81, "c": 1.0}, "frequency_below_which_heat_is_carried_in_100_nm_grains_cm-1": {"50%": 40, "90%": 98}, "percent_of_heat_by_the_lowest_three_branches_in_100_nm_grains": 58, "lattice_thermal_diffusivity_mm2_per_s": 0.53, "isochoric_heat_capacity_MJ_per_m3_K": 1.74, "heat_carriers": {"median_free_path_nm": 11, "median_speed_km_per_s": 2.0, "median_lifetime_ps": 4.4, "percent_of_heat_capacity_that_carries_half_the_heat": 0.66}, "frequency_below_which_heat_is_carried_cm-1": {"50%": 37, "90%": 85}, "percent_of_heat_by_frequency_cm-1": {"0 to 40": 57, "40 to 60": 24, "60 to 80": 7, "80 to 100": 4, "100 to 120": 3, "over 120": 5}, "percent_of_heat_by_branch": {"1": 17, "2": 27, "3": 19, "4": 4, "5": 8, "6": 1, "7 to 84": 23}, "modes_that_carry_the_most_heat": [{"branch": 3, "at": "q = (0, 0, 1/9)", "equivalent_wavevectors": 2, "frequency_cm-1": 28, "speed_km_per_s": 4.8, "lifetime_ps": 21, "percent_of_heat": 7.5}, {"branch": 2, "at": "q = (0, 1/7, 1/9)", "equivalent_wavevectors": 4, "frequency_cm-1": 21, "speed_km_per_s": 2.4, "lifetime_ps": 26, "percent_of_heat": 4.6}, {"branch": 2, "at": "q = (1/3, 0, 1/9)", "equivalent_wavevectors": 4, "frequency_cm-1": 25, "speed_km_per_s": 2.4, "lifetime_ps": 20, "percent_of_heat": 4.3}, {"branch": 3, "at": "q = (0, 1/7, 0)", "equivalent_wavevectors": 2, "frequency_cm-1": 24, "speed_km_per_s": 3.8, "lifetime_ps": 16, "percent_of_heat": 3.9}, {"branch": 2, "at": "q = (1/3, 1/7, 1/9)", "equivalent_wavevectors": 8, "frequency_cm-1": 28, "speed_km_per_s": 2.3, "lifetime_ps": 10, "percent_of_heat": 3.4}, {"branch": 5, "at": "q = (1/3, 1/7, 1/9)", "equivalent_wavevectors": 8, "frequency_cm-1": 45, "speed_km_per_s": 3.4, "lifetime_ps": 2.9, "percent_of_heat": 2.2}, {"branch": 3, "at": "q = (0, 1/7, 1/9)", "equivalent_wavevectors": 4, "frequency_cm-1": 35, "speed_km_per_s": 4.1, "lifetime_ps": 4.4, "percent_of_heat": 2.2}, {"branch": 5, "at": "q = (1/3, 1/7, 0)", "equivalent_wavevectors": 4, "frequency_cm-1": 40, "speed_km_per_s": 3.4, "lifetime_ps": 4.6, "percent_of_heat": 2.1}], "heat_capacity_weighted_anharmonic_linewidth_percent_of_frequency": 6.7, "cubic_forces_at_classical_thermal_displacements_percent_of_harmonic": 28, "four_phonon_percent_of_heat_carrying_phonons_scattering": 14, "tunnelling_percent_of_conductivity": 33}, "structure": {"cell": {"a": 13.373, "b": 7.771, "c": 6.324}, "sites": [["Mn", "4a", 0, 0, 0], ["Mn", "4c", 0.2309, 0.25, 0.4962], ["Ge", "4c", 0.4119, 0.25, 0.9121], ["Se", "4c", 0.0732, 0.25, 0.7472], ["Se", "4c", 0.4074, 0.25, 0.2823], ["Se", "8d", 0.1686, 0.5128, 0.2458]], "relaxed_in": "r²SCAN", "starting_structure": "a measured one from the Crystallography Open Database"}, "ground_state": {"method": "r²SCAN", "program": "dft", "energy_above_hull_meV_per_atom": 6, "magnetic_order": "antiferromagnetic"}, "notes_on_the_results": {"notes": ["The conductivity would be 12% higher without four-phonon scattering, and unchanged in the relaxation-time approximation.", "Our own correction for the longest sound waves, which phono3py's mesh samples poorly, gives 10% of the conductivity.", "The grains' walls are taken to scatter every phonon. The conductivity in grains includes 0.30 W/(m K) of tunnelling, which was calculated again with the walls' scattering added to the modes' widths. The values by axis within one grain include tunnelling.", "Tunnelling isn't calculated again for the mean values without four-phonon scattering and with one isotope of each element, but is held at 0.30 W/(m K).", "By the fitted force constants, the lowest optical mode at Γ is 39 cm⁻¹, moving the atoms mostly along b, with 64% of its kinetic energy on Se (29% on Se1 and 20% on Se2), 25% on Mn (24% on Mn1) and 11% on Ge; and the lowest mode of the waves that double the cell, at q = (1/2, 0, 0), is 24 cm⁻¹, moving the atoms mostly along c, with 62% of its kinetic energy on Se (30% on Se3 and 16% on Se2), 24% on Mn (13% on Mn1 and 11% on Mn2) and 14% on Ge. Under 40 cm⁻¹ the fit can be off by tens of cm⁻¹, and can hide a weak instability. A mode can be low because its atoms are heavy, so these shares needn't show which atom is held most loosely.", "At 600 K its phonons are strongly damped. Heat then also shifts their frequencies, which is left out, and can change the value by a third or more.", "A separate calculation of its harmonic spectrum, by frozen waves, found no imaginary mode at its own wavevectors.", "The remaining notes are on the crystal's structure and ground state.", "Without a U, the gap in r²SCAN of a compound with moments on an open d shell can be several times too narrow."]}, "run_times": {"this_property": ["Drawing of randomly displaced supercells: 2 s on 4 vCPUs (AMD EPYC).", "r²SCAN single point, 54 runs (spin-polarised): from 43 s (112 atoms, 2 k-points) to 2.9 min (140 atoms, 2×2×2 k-mesh) on 16 vCPUs, summing to 79 min.", "PBEsol+U single point (28 atoms, 18 k-points, spin-polarised): 19 s on 4 vCPUs (AMD EPYC).", "PBEsol+U single point, 2 runs (28 atoms, spin-polarised): 27 s (64 k-points) and 37 s (72 k-points) on 16 vCPUs (AMD EPYC).", "PBEsol+U relaxation (28 atoms, 36 k-points, spin-polarised, 5 steps): 31 s on 16 vCPUs (AMD EPYC).", "PBEsol+U single point with band energies, 3 runs (28 atoms, 72 k-points, spin-polarised): from 32 s (bands at 15 k-points) to 2.0 min (bands at 94 k-points) on 16 vCPUs (AMD EPYC), summing to 3.1 min.", "PBEsol+U DFPT permittivity and Born charges with their ground state (28 atoms, 72 k-points, further k-points of its own for the field's response, spin-polarised): 16 min on 16 vCPUs (AMD EPYC).", "phono3py and FourPhonon, phonon Boltzmann transport with three-phonon scattering and randomly sampled four-phonon processes, after a fit of force constants to given forces (28 atoms, 189 three-phonon q-points): 6.4 min on 16 vCPUs (AMD EPYC).", "Together these used 28 vCPU-hours."]}}